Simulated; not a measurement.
{"material": "amorphous HfAl₂O₅", "defect": "Ga in place of Al", "method": "These results are calculated by density functional theory, in the hybrid HSE06 unless a key names another functional. The film is modelled by 6 periodic cells, with no surface, which were chosen from 8 for a low energy and a wide gap. First the learned potential PET-MAD-S 1.6 quenched them from the melt at about 70 K/ps, with springs to keep hot anions from pairing. r²SCAN then aged each by keeping whichever of over 100 local disturbances lowered it, and r²SCAN+rVV10 relaxed it to zero stress. Plain r²SCAN then relaxed its atoms once more. Each site is a random Al atom of a cell. The film only relaxes about the defect, and isn't melted or annealed with it, so an impurity that was there during growth may be bonded otherwise. Our plane-wave PAW DFT code relaxed each charge at fixed volume and spin, first in r²SCAN (500 eV) from distorted starts and from the neighbouring charges' structures, and then in HSE06 (450 eV) from the best of those, at the k-point (¼, ¼, ¼), with Γ too for the band edges. Spin–orbit coupling and zero-point motion are left out. Charged cells have Kumagai and Oba's correction, and vertical levels that of Gake et al., both in our own code, with the film's dielectric constants from perturbation theory in r²SCAN, at Γ in one to three of its cells.", "known_error": "In our tests, mostly on vacancies, H and main-group guests in oxides and nitrides, a site's thermodynamic level in HSE06 moved by 0.05 eV in VASP at the same structures (root mean square), by 0.2 in a cell four times as large, and by 0.2 with 60% more starts, which moved a mean of six sites by 0.1. Most hardly moved, and a few by 1 eV or more. Those starts moved HSE06's vertical levels by 0.4 eV, and formation energies in both HSE06 and r²SCAN by 0.2, apart from two sites in Si₃N₄. Where we compared them, HSE06's gaps of such cells lay from about 1.5 eV under measured ones (SiO₂ and AlN) to about 1 over (Nb₂O₅), so whether a level near an edge is in a real film's gap isn't settled.", "check_against_measurements": "In HSE06, eleven vertical levels in amorphous oxides were 0.9 eV from measured absorption, photoemission and detrapping energies (root mean square), which misses our bar of 0.6, though an absorption also has the attraction that these leave out. The error in a change was 1.2 eV, against 2.1 for predicting none. HSE06's thermodynamic levels in two silicate glasses failed against redox potentials in melts: under 80% of pairs were in order, and changes were worse than predicting none. A melt compensates each charge and these cells don't, and the errors follow the defect's charge, by about 1 eV for each unit.", "definitions": "A level is the Fermi level at which two relaxed charges are equal in energy, whatever barrier lies between them. A vertical level keeps the atoms of its first charge, and has no attraction between electron and hole. Each method's edges are its own highest filled and lowest empty levels of the same cell with nothing added. They can be tail states, and they and the film's own traps can lie on the miscoordinated atoms that a fast quench leaves. U is the level at which a charge gains an electron less that at which it loses one. It is given only at sites where every carrier is on or beside the defect, and the spin on the Ga changes in both steps with no bond between anions made or broken, so its mean needn't be the difference of the mean levels. A carrier counts as spread if under about half of it lies in a sphere of 15 atoms' volume. So small a cell can't hold a shallow, hydrogen-like state. A state with no unpaired electron is spin-restricted. Each method has its own state of each charge, which is the lowest that it found, except that one with a spread carrier has to be 0.7 eV lower to count, and one with a carrier trapped elsewhere 0.5 eV. Charges that weren't tried can be lower, as the film itself can trap further carriers. A bond is any contact within 0.45 Å of the covalent radii's sum that no third atom bridges at over 80°. Formation energies have the Fermi level at the method's own valence edge, and exchange atoms with α-Ga and fcc Al. They leave out what the glass itself gained, where undoing the defect shows a gain. If the Ga held all the change, its formal valence would be the charge plus 3. An atom's spin or share is that in its Voronoi cell.", "charges_tried": ["+1", "0", "−1", "−2"], "site": "4 of 6", "place_angstrom": [4.95, 5.26, 10.71], "bonds_of_the_Al_that_was_there_in_r2scan": "O at 1.83, O at 1.86, O at 1.88, O at 1.89, O at 1.90 Å", "the_host_cells_atoms_by_number_of_bonds_in_r2scan": {"Al": {"4": 11, "5": 14, "6": 3}, "Hf": {"5": 1, "6": 5, "7": 7, "8": 1}, "O": {"3": 56, "4": 14}}, "structure_before_relaxing_made_from_the_r2scan_host": {"lattice_angstrom": [[10.934, -0.14, -0.253], [-0.141, 10.723, 0.307], [-0.256, 0.307, 10.741]], "positions_angstrom": {"Al1": [0.9, 2.64, 5.91], "Al2": [6.84, 1.38, 4.79], "Al3": [3.0, 7.56, 7.32], "Al4": [10.13, 5.94, 3.9], "Al5": [8.46, 6.09, 8.1], "Al6": [3.9, 10.09, 0.85], "Al7": [1.89, 6.0, 2.63], "Al8": [7.35, 5.9, 5.12], "Al9": [3.39, 3.3, 1.44], "Al10": [8.33, 7.01, 1.86], "Al11": [2.04, 9.38, 3.43], "Al12": [5.08, 3.22, 9.23], "Al13": [5.94, 6.22, 2.27], "Al14": [8.97, 0.22, 1.01], "Al15": [9.82, 8.04, 5.86], "Al16": [10.55, 1.04, 7.69], "Al17": [1.89, 9.73, 9.58], "Al18": [10.2, 8.96, 8.16], "Al19": [4.28, 7.53, 0.59], "Al20": [4.8, 0.83, 2.6], "Al21": [3.01, 4.69, 5.43], "Al22": [5.06, 3.91, 3.64], "Al23": [5.84, 6.25, 7.98], "Al24": [6.7, 0.94, -0.03], "Al25": [0.56, 5.75, 6.93], "Al26": [4.24, 2.04, 6.36], "Al27": [8.37, 3.32, 3.87], "Hf28": [4.0, 7.22, 4.4], "Hf29": [5.2, 9.39, 6.72], "Hf30": [0.33, 3.38, 2.32], "Hf31": [2.12, 2.41, 9.11], "Hf32": [7.44, 0.82, 7.65], "Hf33": [1.56, 6.05, 10.22], "Hf34": [10.25, 0.5, 3.95], "Hf35": [8.27, 3.82, 0.59], "Hf36": [10.69, 8.16, 0.79], "Hf37": [6.69, 8.68, 10.14], "Hf38": [0.94, 0.61, 0.81], "Hf39": [10.09, 3.58, 8.93], "Hf40": [7.44, 9.19, 4.22], "Hf41": [1.86, 10.45, 6.56], "O42": [3.47, 10.21, 2.67], "O43": [1.66, 6.58, 8.1], "O44": [9.22, 10.41, 8.23], "O45": [0.13, 1.85, 9.86], "O46": [1.21, 11.11, 8.51], "O47": [4.93, 4.64, 1.82], "O48": [6.63, 3.05, 3.89], "O49": [6.11, 0.31, 3.58], "O50": [8.25, 7.4, 5.01], "O51": [1.39, 4.44, 6.02], "O52": [7.1, 5.65, 6.84], "O53": [1.16, 10.37, 4.58], "O54": [1.91, 2.19, 1.54], "O55": [6.97, 10.4, 6.09], "O56": [7.01, 7.81, 2.64], "O57": [2.44, 1.8, 5.98], "O58": [3.19, 5.27, 3.77], "O59": [5.22, 0.73, 0.87], "O60": [6.11, 3.84, 10.69], "O61": [9.22, 3.45, 2.39], "O62": [10.06, 10.07, 0.39], "O63": [6.19, 1.78, 9.06], "O64": [8.75, 7.68, 0.3], "O65": [9.27, 7.61, 7.56], "O66": [0.29, 8.8, 9.83], "O67": [1.02, 6.71, 1.07], "O68": [3.43, 6.35, 10.47], "O69": [-0.01, 1.0, 6.14], "O70": [8.74, 4.92, 4.53], "O71": [2.76, 9.15, 8.17], "O72": [6.19, 1.91, 6.39], "O73": [0.29, 9.06, 6.97], "O74": [4.41, 7.23, 2.35], "O75": [7.53, 10.19, 0.2], "O76": [0.53, 2.8, 7.7], "O77": [6.3, 9.81, 8.47], "O78": [2.5, 0.6, 10.35], "O79": [4.18, 0.24, 6.24], "O80": [8.42, 4.79, 9.39], "O81": [3.49, 6.19, 6.14], "O82": [5.21, 9.02, 0.2], "O83": [3.61, 3.36, 10.44], "O84": [7.11, 7.07, 8.9], "O85": [5.04, 4.98, 8.83], "O86": [10.49, 1.15, 1.88], "O87": [10.36, 3.62, 0.23], "O88": [-0.1, 6.77, 5.61], "O89": [3.15, 8.67, 5.77], "O90": [0.32, 2.59, 4.22], "O91": [8.98, 2.14, 7.96], "O92": [8.61, 1.71, 4.59], "O93": [10.08, 5.15, 7.61], "O94": [7.62, 5.42, 1.79], "O95": [0.99, 9.52, 2.05], "O96": [8.11, 1.76, 0.65], "O97": [5.64, 8.34, 5.02], "O98": [4.2, 2.47, 2.83], "O99": [4.32, 3.54, 5.32], "O100": [2.15, 4.62, 1.44], "O101": [9.31, 9.54, 5.07], "O102": [4.77, 7.62, 7.74], "O103": [9.88, 7.18, 2.62], "O104": [5.92, 6.62, 0.36], "O105": [5.86, 5.68, 4.08], "O106": [2.15, 7.62, 3.52], "O107": [1.23, 4.25, 9.55], "O108": [3.85, 2.57, 8.04], "O109": [8.52, 10.3, 2.91], "O110": [0.46, 5.19, 3.32], "O111": [2.63, 8.92, 11.02], "Ga112": [4.95, 5.26, 10.71]}}, "gap_in_hse06_ev": 5.54, "gap_in_r2scan_ev": 4.41, "levels": [{"charges": "+1/0", "above_valence_edge_in_hse06_ev": 0.47, "below_conduction_edge_in_hse06_ev": 5.07, "above_valence_edge_in_r2scan_ev": -0.19, "notes_on_hse06": ["Here the spin changes on the atoms beside the Ga, and hardly on the Ga itself."]}, {"charges": "0/−1", "above_valence_edge_in_hse06_ev": 4.85, "below_conduction_edge_in_hse06_ev": 0.69, "above_valence_edge_in_r2scan_ev": 4.39, "notes_on_hse06": ["Here a carrier lies mainly on the film's atoms beyond the defect's first neighbours at charge −1, in a trap that the film has anyway or that the defect made."]}, {"charges": "−1/−2", "above_valence_edge_in_hse06_ev": 4.57, "below_conduction_edge_in_hse06_ev": 0.97, "above_valence_edge_in_r2scan_ev": 3.31, "notes_on_hse06": ["Here a carrier lies mainly on the film's atoms beyond the defect's first neighbours at charge −1, in a trap that the film has anyway or that the defect made."]}, {"charges": "0/−2", "above_valence_edge_in_hse06_ev": 4.71, "below_conduction_edge_in_hse06_ev": 0.83, "above_valence_edge_in_r2scan_ev": 3.85}], "vertical_levels": [{"from_charge": "+1", "to_charge": "0", "above_valence_edge_in_hse06_ev": 2.12, "below_conduction_edge_in_hse06_ev": 3.42}, {"from_charge": "−2", "to_charge": "−1", "above_valence_edge_in_hse06_ev": 2.55, "below_conduction_edge_in_hse06_ev": 2.99}], "states_in_hse06": [{"charge": "+1", "unpaired_electrons": 1, "carriers": "on or beside the defect", "lowest_of_the_charges_tried_at_fermi_levels": "below 0.47 eV", "formation_energy_in_r2scan_ev": 3.22, "correction_included_in_hse06_ev": 0.2, "bonds_of_the_added_Ga": "O at 1.85, O at 1.85, O at 1.89, O at 1.90, O at 2.14 Å", "atoms_with_most_spin": [{"atom": "O47", "spin": 0.76, "from_the_added_atom_angstrom": 2.1, "bonds": "Al at 1.97, Al at 2.06, Ga at 2.14, Al at 2.30 Å"}, {"atom": "O60", "spin": 0.14, "from_the_added_atom_angstrom": 1.8, "bonds": "Ga at 1.85, Al at 1.99, Hf at 2.09 Å"}], "unpaired_electrons_tried_in_either_method": [1], "starts": {"HSE06": 3, "r²SCAN": 8}, "largest_force_ev_per_angstrom": 0.029, "relaxed_positions_of_atoms_that_moved_over_0.15_angstrom": {"O68": [3.5, 6.45, 10.38], "O85": [5.11, 4.92, 8.69], "O104": [6.0, 6.77, 0.41], "Ga112": [5.11, 5.46, 10.5]}}, {"charge": "0", "unpaired_electrons": 0, "lowest_of_the_charges_tried_at_fermi_levels": "above 0.47 eV and below 4.71 eV", "formation_energy_in_r2scan_ev": 3.03, "bonds_of_the_added_Ga": "O at 1.89, O at 1.91, O at 1.95, O at 1.96, O at 1.97 Å", "unpaired_electrons_tried_in_either_method": [0], "starts": {"HSE06": 2, "r²SCAN": 8}, "largest_force_ev_per_angstrom": 0.012}, {"charge": "−1", "unpaired_electrons": 1, "carriers": "some trapped elsewhere in the film", "formation_energy_in_r2scan_ev": 7.42, "correction_included_in_hse06_ev": 0.09, "bonds_of_the_added_Ga": "O at 1.92, O at 1.92, O at 1.95, O at 1.96, O at 1.97 Å", "atoms_with_most_spin": [{"atom": "Hf33", "spin": 0.37, "from_the_added_atom_angstrom": 3.6, "bonds": "O at 1.96, O at 1.97, O at 2.05, O at 2.27, O at 2.28 Å"}, {"atom": "Hf36", "spin": 0.14, "from_the_added_atom_angstrom": 6.4, "bonds": "O at 2.03, O at 2.05, O at 2.07, O at 2.08, O at 2.09, O at 2.28 Å"}], "other_minima": [{"uncorrected_energy_over_this_in_hse06_ev": 0.51, "unpaired_electrons": 1, "carriers": "on or beside the defect"}], "unpaired_electrons_tried_in_either_method": [1], "starts": {"HSE06": 2, "r²SCAN": 11}, "largest_force_ev_per_angstrom": 0.019, "relaxed_positions_of_atoms_that_moved_over_0.15_angstrom": {"O66": [0.32, 9.01, 9.83], "O67": [1.22, 6.79, 1.22]}}, {"charge": "−2", "unpaired_electrons": 0, "carriers": "on or beside the defect", "lowest_of_the_charges_tried_at_fermi_levels": "above 4.71 eV", "formation_energy_in_r2scan_ev": 10.73, "correction_included_in_hse06_ev": 0.38, "bonds_of_the_added_Ga": "O at 1.95, O at 1.97, O at 2.01, Al at 2.78, Hf at 2.82 Å", "other_minima": [{"uncorrected_energy_over_this_in_hse06_ev": 0.68, "unpaired_electrons": 0, "carriers": "some trapped elsewhere in the film"}, {"uncorrected_energy_over_this_in_hse06_ev": 0.96, "unpaired_electrons": 2, "carriers": "some away from the defect"}], "unpaired_electrons_tried_in_either_method": [0, 2], "starts": {"HSE06": 3, "r²SCAN": 31}, "largest_force_ev_per_angstrom": 0.029, "relaxed_positions_of_atoms_that_moved_over_0.15_angstrom": {"Al3": [3.12, 7.3, 7.87], "Al9": [3.32, 3.09, 1.41], "Al19": [4.28, 7.63, 0.47], "Al21": [3.02, 4.82, 5.5], "Hf33": [1.98, 5.83, 10.31], "Hf36": [10.85, 8.08, 0.78], "O43": [1.6, 6.37, 8.18], "O47": [5.16, 4.68, 2.06], "O53": [1.02, 10.43, 4.51], "O67": [1.23, 6.62, 0.97], "O68": [3.35, 7.17, 9.68], "O71": [2.78, 9.08, 7.98], "O81": [3.3, 6.42, 6.16], "O83": [3.58, 3.03, 10.46], "O85": [4.98, 4.9, 8.57], "O89": [3.1, 9.08, 5.16], "O100": [2.19, 4.47, 1.56], "O102": [4.92, 7.59, 7.6], "O105": [5.88, 5.8, 4.18], "O107": [1.27, 4.11, 9.61], "O111": [2.63, 9.06, 11.08], "Ga112": [4.69, 5.26, 10.86]}}]}